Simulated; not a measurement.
{"formula": "CsNO3", "space_group": "P3_1", "property": "surface energy and band edges", "of": {"face": "(1 0 -1 1)", "terminations": ["O, with O (out of CsO2) at 0.27 Å, N (out of N2O) at 0.77 Å and CsO at 2.04 Å beneath it as cut", "O, with O at 0.08 Å, O at 0.24 Å, NO at 0.44 Å, NO (out of N2O) at 0.70 Å, O at 0.89 Å, CsO (out of CsO2) at 1.15 Å, 2 Cs at 1.29 Å and NO2 at 1.83 Å beneath it as cut"]}, "method": {"name": "r²SCAN on a slab", "program": "dft"}, "notes": ["The cut isn't flat, but goes round some atoms.", "The cut breaks 24.9 Cs–O (3.15 to 3.57 Å) bonds per nm², for the two new faces together.", "The slab's two sides differ, so its energy and stress are their means, and any pair of numbers is in the order of the terminations.", "The slab is bare and stoichiometric. A learned potential (PET-OMat) chose its cut.", "The remaining notes are on the crystal's structure and ground state.", "The gap in r²SCAN is typically 20 to 30% too narrow, by our tests."], "caution": "Some of these results are doubtful; see the notes after them.", "values": {"mean_surface_energy_J_per_m2": null, "ionisation_energy_eV": null, "electron_affinity_eV": null}, "structure": {"cell": {"a": 10.881, "c": 7.709}, "sites": [["Cs", "3a", 0.0988, 0.2208, 0], ["Cs", "3a", 0.1099, 0.5548, 0.3496], ["Cs", "3a", 0.4455, 0.2296, 0.3709], ["N", "3a", 0.0963, 0.8981, 0.1346], ["N", "3a", 0.1358, 0.5978, 0.8249], ["N", "3a", 0.4673, 0.2269, 0.9029], ["O", "3a", 0.0132, 0.2347, 0.4285], ["O", "3a", 0.0687, 0.8173, 0.2617], ["O", "3a", 0.0761, 0.4678, 0.7979], ["O", "3a", 0.1018, 0.6475, 0.9511], ["O", "3a", 0.1099, 0.1059, 0.3773], ["O", "3a", 0.2326, 0.6825, 0.7237], ["O", "3a", 0.4221, 0.3088, 0.9417], ["O", "3a", 0.4228, 0.1488, 0.7724], ["O", "3a", 0.5601, 0.2232, -0.0025]], "relaxed_in": "r²SCAN", "starting_structure": "a calculated one from the Materials Project", "slab": {"atoms": 135, "thickness_A": 17.9, "surface_cell": {"a": 10.88, "b": 13.33, "gamma": 65.9}}}, "ground_state": {"method": "r²SCAN", "program": "dft", "energy_above_hull_meV_per_atom": 0, "magnetic_order": "none"}, "notes_on_the_results": {"notes": ["As cut, the slab has an electric field inside, from a polar cut or from charge that passes between its sides, and it wasn't relaxed. Another termination of this face needn't have one. Such a field tilts a slab's levels, and makes its energy depend on its thickness. So its figures are unreliable, and none is given as a value."], "on_the_method": {"known_error": "None applies, since it gives no value."}}, "run_times": {"this_property": ["The learned potential PET-OMat, first guess at the structure, which DFT may not use (45 atoms): 14 s on 4 vCPUs (Intel Xeon).", "The learned potential PET-OMat, screening and relaxations of candidate slabs, 5 runs: from 4.2 min (at most 128 atoms, 1 face) to 16 min (at most 200 atoms, 10 faces) on 16 vCPUs, summing to 41 min.", "r²SCAN single point, 28 runs: from 14 s (45 atoms, 18 k-points) to 12 min (135 atoms, 25 k-points, cell with vacuum) on 16 vCPUs, summing to 61 min.", "r²SCAN single point (45 atoms, 16 k-points): 48 s on 4 vCPUs (Intel Xeon).", "r²SCAN relaxation in a fixed cell, 8 runs (cell with vacuum): from 77 s (135 atoms, 3 k-points, 6 steps) to 3.0 min (90 atoms, 6 k-points, 10 steps) on 16 vCPUs, summing to 14 min.", "r²SCAN single point with band energies, 4 runs (135 atoms, 6 k-points, cell with vacuum): from 2.3 min (bands at 11 k-points) to 3.9 min (bands at 17 k-points) on 16 vCPUs, summing to 13 min.", "r²SCAN single point with band energies (45 atoms, 9 k-points, bands at 1 k-point): 29 s on 4 vCPUs (Intel Xeon).", "HSE06 single point with band energies (45 atoms, 9 k-points, bands at 2 k-points): 64 s on 16 vCPUs (Intel Xeon).", "HSE06 single point, 4 runs (90 atoms, cell with vacuum): from 1.9 min (4 k-points) to 4.4 min (2 k-points) on 16 vCPUs, summing to 12 min.", "Together these used 38 vCPU-hours.", "These runs were for 8 cuts of its faces together."]}}